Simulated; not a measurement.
{"formula": "Ni2IrSi", "space_group": "P4/mmm", "property": "plasma frequency and Fermi velocity", "method": {"name": "r²SCAN", "program": "The DFT code and BoltzTraP2 26.3.1", "known_error": "In our tests on 28 metals, its plasma frequencies missed the measured ones by 13% in the median and were mostly too high, most of all in the magnets Fe and FeSn, at 1.7 and 2.6 times the measured."}, "notes": ["BoltzTraP2 interpolated the bands from 364 irreducible k-points. The sums over the Fermi surface are at 300 K, without spin–orbit coupling. The plasma frequency is Drude's, unscreened. All electrons are taken to have one mean free path λ, which isn't calculated. Correlations that make electrons heavier are left out.", "These are the figures of the magnetic order that is given, and can change much with that order."], "caution": "The crystal's structure or ground state is in some doubt; see the notes after the results.", "structure": {"cell": {"a": 3.541, "c": 3.721}, "sites": [["Ni", "2e", 0, 0.5, 0.5], ["Ir", "1a", 0, 0, 0], ["Si", "1c", 0.5, 0.5, 0]], "relaxed_in": "r²SCAN", "starting_structure": "a calculated one from the Alexandria database"}, "values": {"plasma_frequency_eV": 3.32, "rms_fermi_velocity_1e5_m_per_s": 3.41, "resistivity_times_mean_free_path_1e-16_ohm_m2": 16.9, "lowest_plasma_frequency_eV": 3.3, "highest_plasma_frequency_eV": 3.34, "resistivity_times_mean_free_path_along_best_axis_1e-16_ohm_m2": 16.0, "resistivity_times_mean_free_path_along_worst_axis_1e-16_ohm_m2": 17.4, "spin_polarisation_of_current_percent": 24}, "ground_state": {"method": "r²SCAN", "program": "dft", "energy_above_hull_meV_per_atom": 51, "magnetic_order": "ferromagnetic"}, "notes_on_the_results": {"notes": ["The plasma frequency is 3.30 eV in the ab plane and 3.34 along c, with a root mean square of 3.32.", "The resistivity times λ is 17.4 × 10⁻¹⁶ Ω m² in the ab plane and 16.0 along c, with a harmonic mean of 16.9.", "The mean plasma frequency is 2.61 eV for the majority spin and 2.05 eV for the minority spin, which add in squares. In these sums the two spins have 0.21 and 0.21 states per eV and atom, with root-mean-square velocities of 3.80 and 2.97 × 10⁵ m/s. With one relaxation time, the current's spin polarisation is 24%, in favour of the majority spin.", "The remaining notes are on the crystal's structure and ground state.", "Another structure of this formula, one from Alexandria in space group Fmmm, lies 32 meV per atom below the crystal.", "DFT often gives a metal weak moments that the real one lacks, so this one's may not be real."]}, "run_times": {"this_property": ["r²SCAN single point with band energies, 3 runs (4 atoms, 4,704 k-points, spin-polarised): from 5 s (bands at 150 k-points) to 21 s (bands at 364 k-points) on 16 vCPUs, summing to 32 s.", "BoltzTraP2, band interpolation and Boltzmann transport, 2 runs (4 atoms): 8 s (10 bands, 150 irreducible k-points) and 8 s (11 bands, 364 irreducible k-points) on 4 vCPUs (AMD EPYC).", "Together these used 9.6 vCPU-minutes."]}}